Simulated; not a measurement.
{"formula": "SrCo2Al3", "space_group": "Cmcm", "property": "Bader charges", "method": {"name": "r²SCAN, with Bader's analysis of the density", "program": "our DFT code", "known_error": "In our tests on over 100 crystals, our DFT code's and VASP's mean charges of an element differed by 0.01 e in the median, and by about 0.3 e at most, in perchlorates, where our DFT code's match a calculation with all the electrons."}, "notes": ["Sites are numbered by element in the order of the structure's list, and are given only where an element's atoms differ by 0.05 e or more.", "A Bader charge is not an oxidation state: in a salt it's usually smaller, and in an alloy it also counts how the atoms share the space.", "Our own script averages the atoms' charges, and gives any maximum of the density on a bond between two like atoms of a non-metal or metalloid to those atoms.", "Electrons between the atoms, as in an electride, count as an atom's unless the density has a maximum there.", "The remaining notes are on the crystal's structure and ground state.", "r²SCAN puts the magnetic metals Cr, Fe and Co too low in energy beside many of their compounds, so one that has been made can seem unstable, most of all where that element is among its competing phases.", "r²SCAN can give a metal moments that are too large, or that the real one lacks, and can choose the wrong order."], "caution": "The crystal's structure or ground state is in some doubt; see the notes after the results.", "values": {"mean_charges_e": {"Sr": 1.27, "Co": -2.08, "Al": 0.96}, "charges_of_unlike_sites_e": {"Al1": 1.02, "Al2": 0.93}, "mean_basin_volumes_Å3": {"Sr": 19.3, "Co": 23.3, "Al": 13.0}}, "structure": {"cell": {"a": 10.405, "b": 8.058, "c": 5.003}, "sites": [["Sr", "4c", 0, 0.1543, 0.25], ["Co", "8e", 0.2985, 0, 0], ["Al", "4c", 0, 0.5626, 0.25], ["Al", "8g", 0.2012, 0.7706, 0.25]], "relaxed_in": "r²SCAN", "starting_structure": "a calculated one from the Alexandria database"}, "ground_state": {"method": "r²SCAN", "program": "our DFT code", "energy_above_hull_meV_per_atom": 121, "magnetic_order": "antiferromagnetic"}, "notes_on_the_results": {"notes": ["The remaining notes are on the crystal's structure and ground state.", "Against the structure on which the magnetic orders were first compared, the lowest one's relaxation strains the crystal by up to 2.6% and shifts atoms by up to 0.04 Å."]}, "run_times": {"this_property": ["Our DFT code, r²SCAN single point with Bader charges (24 atoms, 216 k-points, spin-polarised): 74 s on 16 vCPUs (Intel Xeon)."]}}